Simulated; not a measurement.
{"material": "amorphous Si₆₆Y₂₈Mg₆ oxynitride with 42% N", "family": "silicate glasses and oxynitrides", "design": {"base": "Si", "second": "Mg", "second_percent": 6, "third": "Y", "third_percent": 28, "fourth": null, "fourth_percent": 0, "nitrogen": 42}, "nominal_atomic_percent": {"Mg": 2.41, "N": 25.12, "O": 34.68, "Si": 26.53, "Y": 11.26}, "method": "One cell of this glass, which learned potentials quenched from the melt and DFT then relaxed. One cell's values scatter about the glass's. Springs kept the hot anions from pairing. So fast a quench leaves more disorder than a real glass has, and the composition may really crystallise or unmix. VASP then calculated the cells in r²SCAN+rVV10 at one k-point, without spin. A cell counts as relaxed if no force is over 0.15 eV/Å. A learned potential proposes how the ions follow a strain or a field, and directions in which it slides are pinned. That can leave one cell's modulus a fifth too high. The moduli are Voigt's averages, an upper bound. Neighbours are counted within 1.32 times the cation's usual distance to its three nearest anions, and their means are over the cations. The mean bond length averages each kind of bond's median. The formation energy is from the elements' crystals and molecules, whose runs had their own cutoff and k-meshes, with no correction. The electrons' responses are plain r²SCAN's. The spectrum is of independent electrons on a finer mesh, with the empty bands raised by HSE06's shift. Tauc's line is fitted where α is 30,000 to 200,000 per cm, and no gap is given where it ends well below the cells' lowest transitions. The index is at 633 nm, from ε∞ in a finite field, with that spectrum's dispersion.", "check_against_measurements": {"summary": "Against measurements on dense films and bulk glasses of oxides and oxynitrides, this method's mean error, and its root-mean-square error in a change, were: density 1% low and 5% (45 cases); Young's modulus 18% low and 21% (29 cases); index 1% high and 3% (34 cases); dielectric constant κ 3% low and 37% (76 cases); Tauc gap 13% low and 23% (31 cases, and 1 with no value). Over amorphous materials of all sorts, they were 1% high and 2% for 50 bond lengths, and 1% high and 13% for 53 coordination numbers. No formation energy or thermal conductivity was compared.", "properties": {"density": {"bar": "met", "least_change_taken_as_resolved": "12%"}, "Young's modulus": {"bar": "missed, with an error in a change of 21% (23% among films), against a bar of 11% and 64% for predicting no change", "least_change_taken_as_resolved": "26%"}, "refractive index": {"bar": "missed, with an error in a change of 4.1% among films, against a bar of 3.5% and 19% for predicting no change", "least_change_taken_as_resolved": "7%"}, "dielectric constant κ": {"bar": "missed, with an error in a change of 37% (45% among films), against a bar of 15% and 90% for predicting no change", "least_change_taken_as_resolved": "45%"}, "Tauc gap": {"bar": "missed, with an error in a change of 23%, against a bar of 9% and 39% for predicting no change", "least_change_taken_as_resolved": "26%"}, "mean bond length": {"bar": "missed, with an error in a change of 2.7% among films, against a bar of 2% and 22% for predicting no change", "least_change_taken_as_resolved": "4%"}, "mean coordination number": {"bar": "missed, with an error in a change of 13% (15% among films), against a bar of 10% and 69% for predicting no change", "least_change_taken_as_resolved": "17%"}}}, "atoms_in_the_cell": {"Mg": 3, "N": 25, "O": 36, "Si": 27, "Y": 11}, "density_g_per_cm3": 3.492, "youngs_modulus_gpa": 113.422, "mean_coordination": 4.732, "mean_bond_length_angstrom": 1.953, "formation_energy_ev_per_atom": -2.415, "static_dielectric_constant": 10.716, "refractive_index": 1.858, "tauc_gap_ev": 4.537, "bulk_modulus_gpa": 92.81, "shear_modulus_gpa": 43.748, "electronic_dielectric_constant": 3.366, "hse06_gap_between_levels_at_gamma_ev": 4.266, "failures": [], "structure_from_the_learned_potential": {"cubic_cell_side_angstrom": 10.944, "positions_angstrom": {"Mg": [[3.699, 3.249, 3.093], [2.063, 0.513, 2.21], [9.168, 7.866, 4.054]], "N": [[10.093, 9.376, 5.31], [4.26, 0.607, 9.239], [8.555, 8.996, 1.724], [0.081, 1.065, 5.295], [10.393, 4.873, 1.772], [9.646, 0.556, 0.957], [2.597, 2.002, 5.524], [9.596, 5.776, 4.312], [3.597, 3.03, 9.678], [7.566, 5.498, 2.317], [3.889, 5.93, 10.163], [6.693, 10.19, 9.563], [8.947, 7.665, 7.029], [0.586, 6.341, 6.287], [2.539, 4.22, 7.382], [9.038, 6.74, 0.178], [3.074, 10.296, 5.633], [7.559, 2.406, 0.8], [5.089, 6.352, 3.445], [10.943, 9.582, 8.086], [4.635, 8.621, 10.106], [4.826, 2.721, 7.014], [0.22, 3.75, 5.244], [1.925, 1.198, 0.304], [10.801, 7.743, 2.281]], "O": [[3.129, 7.686, 6.66], [8.725, 1.055, 9.423], [1.708, 9.59, 1.208], [1.865, 8.167, 9.574], [3.645, 1.024, 3.236], [1.269, 5.742, 3.616], [2.389, 8.125, 3.164], [4.944, 8.314, 5.145], [9.052, 0.236, 3.544], [6.314, 6.93, 0.165], [7.208, 7.991, 4.289], [10.851, 6.813, 8.767], [6.256, 2.859, 9.378], [6.951, 5.189, 5.105], [7.35, 2.266, 5.51], [5.195, 8.809, 2.416], [5.285, 0.88, 5.134], [0.607, 10.305, 3.277], [1.149, 4.276, 9.675], [7.646, 4.768, 10.491], [3.574, 4.366, 4.893], [7.065, 0.086, 1.999], [10.483, 8.842, 10.618], [1.351, 2.349, 3.082], [6.516, 1.06, 7.688], [5.681, 3.632, 3.283], [5.872, 6.748, 8.331], [5.402, 4.073, 0.554], [1.612, 6.218, 0.966], [9.362, 5.044, 7.619], [8.737, 3.365, 3.458], [8.447, 10.355, 7.357], [3.032, 3.936, 1.267], [10.101, 2.797, 10.588], [1.737, 1.708, 8.649], [4.928, 9.502, 7.497]], "Si": [[0.31, 8.369, 9.229], [2.933, 1.396, 9.981], [5.219, 6.99, 9.776], [5.705, 7.932, 3.658], [8.882, 1.762, 0.037], [6.277, 5.153, 3.558], [6.708, 3.444, 10.816], [7.648, 0.149, 8.557], [10.117, 6.464, 7.217], [3.4, 3.403, 6.196], [2.1, 3.39, 8.724], [0.224, 5.39, 4.917], [7.606, 6.032, 0.674], [10.378, 10.745, 4.429], [8.651, 10.637, 2.032], [3.648, 0.733, 4.832], [4.973, 2.186, 8.666], [5.09, 9.929, 9.086], [3.921, 4.385, 10.914], [3.973, 9.035, 6.267], [0.537, 6.132, 2.138], [9.679, 8.058, 0.947], [1.117, 8.903, 2.575], [9.105, 4.864, 2.904], [9.598, 9.252, 6.92], [0.989, 2.383, 4.711], [6.05, 1.76, 6.272]], "Y": [[6.879, 7.039, 6.412], [3.14, 6.583, 4.578], [8.861, 3.836, 5.652], [1.369, 0.16, 6.826], [9.879, 4.971, 9.932], [0.919, 3.247, 1.09], [2.225, 6.362, 8.14], [0.161, 0.088, 10.396], [7.093, 1.969, 3.139], [6.461, 9.286, 0.735], [3.03, 7.83, 0.636]]}}, "structure_relaxed_by_dft": {"cubic_cell_side_angstrom": 10.916, "positions_angstrom": {"Mg": [[3.69, 3.24, 3.072], [2.046, 0.52, 2.215], [9.149, 7.854, 4.031]], "N": [[10.064, 9.359, 5.298], [4.272, 0.605, 9.226], [8.53, 8.97, 1.739], [0.044, 1.09, 5.297], [10.371, 4.868, 1.768], [9.63, 0.538, 0.936], [2.578, 1.988, 5.506], [9.569, 5.77, 4.309], [3.598, 3.031, 9.649], [7.541, 5.464, 2.311], [3.873, 5.92, 10.136], [6.695, 10.145, 9.529], [8.917, 7.645, 7.03], [0.591, 6.347, 6.275], [2.523, 4.217, 7.357], [9.014, 6.723, 0.184], [3.04, 10.257, 5.612], [7.54, 2.385, 0.783], [5.073, 6.325, 3.447], [10.883, 9.571, 8.083], [4.623, 8.598, 10.076], [4.813, 2.717, 6.98], [0.24, 3.761, 5.247], [1.94, 1.21, 0.32], [10.77, 7.729, 2.298]], "O": [[3.137, 7.656, 6.662], [8.717, 1.056, 9.362], [1.689, 9.576, 1.208], [1.86, 8.184, 9.556], [3.638, 1.023, 3.218], [1.275, 5.733, 3.609], [2.385, 8.121, 3.185], [4.921, 8.302, 5.114], [9.013, 0.258, 3.529], [6.289, 6.905, 0.172], [7.19, 7.962, 4.273], [10.823, 6.798, 8.759], [6.254, 2.875, 9.329], [6.939, 5.13, 5.084], [7.35, 2.218, 5.492], [5.16, 8.767, 2.384], [5.264, 0.853, 5.123], [0.593, 10.3, 3.278], [1.158, 4.268, 9.669], [7.637, 4.757, 10.455], [3.563, 4.339, 4.862], [7.034, 0.088, 1.979], [10.452, 8.824, 10.606], [1.326, 2.335, 3.074], [6.479, 1.063, 7.68], [5.658, 3.598, 3.261], [5.858, 6.726, 8.305], [5.394, 4.068, 0.549], [1.612, 6.228, 0.955], [9.338, 5.025, 7.594], [8.728, 3.35, 3.456], [8.403, 10.341, 7.294], [3.021, 3.929, 1.264], [10.087, 2.781, 10.551], [1.732, 1.696, 8.625], [4.924, 9.489, 7.465]], "Si": [[0.299, 8.354, 9.211], [2.949, 1.399, 9.969], [5.202, 6.971, 9.751], [5.684, 7.906, 3.64], [8.861, 1.744, 0.017], [6.252, 5.119, 3.544], [6.697, 3.435, 10.779], [7.63, 0.142, 8.521], [10.095, 6.451, 7.203], [3.382, 3.39, 6.176], [2.1, 3.384, 8.701], [0.223, 5.396, 4.909], [7.584, 6.01, 0.675], [10.329, 10.739, 4.426], [8.628, 10.612, 2.017], [3.626, 0.721, 4.817], [4.987, 2.163, 8.624], [5.088, 9.898, 9.058], [3.913, 4.381, 10.882], [3.963, 9.012, 6.247], [0.544, 6.125, 2.136], [9.652, 8.037, 0.956], [1.107, 8.891, 2.59], [9.085, 4.854, 2.903], [9.558, 9.226, 6.903], [0.979, 2.388, 4.704], [6.032, 1.746, 6.245]], "Y": [[6.869, 6.976, 6.381], [3.134, 6.556, 4.593], [8.865, 3.782, 5.662], [1.327, 0.152, 6.805], [9.861, 4.962, 9.912], [0.913, 3.247, 1.088], [2.23, 6.348, 8.152], [0.201, 0.085, 10.357], [7.083, 1.952, 3.137], [6.447, 9.261, 0.728], [3.048, 7.832, 0.673]]}}, "run_times": ["melt and quench on the learned potential PET-MAD-S 1.6 (with VASP's single points, to correct its pressure), 6 runs (99 to 102 atoms): 5,147 to 6,900 s each on 4 vCPUs (AMD EPYC).", "r²SCAN+rVV10 relaxation in VASP, 6 runs (99 to 102 atoms): 268 to 703 s each on 16 vCPUs (AMD EPYC).", "r²SCAN response to a field in VASP, 4 runs (99 to 102 atoms): 1,062 to 1,770 s each on 16 vCPUs (AMD EPYC).", "r²SCAN+rVV10 force constants in VASP, 4 runs (99 to 102 atoms): 435 to 905 s each on 16 vCPUs (AMD EPYC, Intel Xeon).", "r²SCAN+rVV10 elastic constants in VASP, 6 runs (99 to 102 atoms): 643 to 1,547 s each on 16 vCPUs (AMD EPYC, Intel Xeon).", "HSE06 levels in VASP, 4 runs (99 to 102 atoms): 127 to 332 s each on 16 vCPUs (AMD EPYC, Intel Xeon).", "r²SCAN optical spectrum in VASP, 4 runs (99 to 102 atoms): 561 to 743 s each on 16 vCPUs (AMD EPYC)."]}